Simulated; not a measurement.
{"material": "amorphous Zn₆₁Ga₂₃In₁₆ oxide", "family": "amorphous oxide semiconductors", "design": {"base": "Zn", "second": "In", "second_percent": 16, "third": "Ga", "third_percent": 23, "fourth": null, "fourth_percent": 0}, "nominal_atomic_percent": {"Ga": 10.48, "In": 7.29, "O": 54.44, "Zn": 27.79}, "method": "One cell of this glass, which learned potentials quenched from the melt and DFT then relaxed. One cell's values scatter about the glass's. Springs kept the hot anions from pairing. So fast a quench leaves more disorder than a real glass has, and the composition may really crystallise or unmix. VASP then calculated the cells in r²SCAN+rVV10 at one k-point, without spin. A cell counts as relaxed if no force is over 0.15 eV/Å. A learned potential proposes how the ions follow a strain or a field, and directions in which it slides are pinned. That can leave one cell's modulus a fifth too high. The moduli are Voigt's averages, an upper bound. Neighbours are counted within 1.32 times the cation's usual distance to its three nearest anions, and their means are over the cations. The mean bond length averages each kind of bond's median. The formation energy is from the elements' crystals and molecules, whose runs had their own cutoff and k-meshes, with no correction. The electrons' responses are plain r²SCAN's. ε∞ is from our DFT code, by perturbation theory on a 3×3×3 mesh, with the cells as VASP had relaxed them. The ions' part of κ is VASP's, with Born charges from a finite field at one k-point. The spectrum is VASP's, of independent electrons on a 3×3×3 mesh, with the empty bands raised by HSE06's shift. Tauc's line is fitted where α is 30,000 to 200,000 per cm, and no gap is given where it ends well below the cells' lowest transitions. The index is at 633 nm, from our DFT code's ε∞, with that spectrum's dispersion.", "check_against_measurements": {"summary": "Against measurements on dense films and bulk glasses of oxides and oxynitrides, this method's mean error, and its root-mean-square error in a change, were: density 1% low and 5% (45 cases); Young's modulus 18% low and 21% (29 cases); index 1% high and 3% (34 cases); dielectric constant κ 3% low and 37% (76 cases); Tauc gap 13% low and 23% (31 cases, and 1 with no value). Over amorphous materials of all sorts, they were 1% high and 2% for 50 bond lengths, and 1% high and 13% for 53 coordination numbers. No formation energy or thermal conductivity was compared. Those cases had ε∞ from VASP's finite field at one k-point, so the index and κ with our DFT code's ε∞ haven't been compared with measurements.", "properties": {"density": {"bar": "met", "least_change_taken_as_resolved": "12%"}, "Young's modulus": {"bar": "missed, with an error in a change of 21% (23% among films), against a bar of 11% and 64% for predicting no change", "least_change_taken_as_resolved": "26%"}, "refractive index": {"bar": "missed, with an error in a change of 4.1% among films, against a bar of 3.5% and 19% for predicting no change", "least_change_taken_as_resolved": "7%"}, "dielectric constant κ": {"bar": "missed, with an error in a change of 37% (45% among films), against a bar of 15% and 90% for predicting no change", "least_change_taken_as_resolved": "57%"}, "mean bond length": {"bar": "missed, with an error in a change of 2.7% among films, against a bar of 2% and 22% for predicting no change", "least_change_taken_as_resolved": "4%"}, "mean coordination number": {"bar": "missed, with an error in a change of 13% (15% among films), against a bar of 10% and 69% for predicting no change", "least_change_taken_as_resolved": "17%"}}}, "atoms_in_the_cell": {"Ga": 11, "In": 7, "O": 55, "Zn": 28}, "density_g_per_cm3": 5.808, "youngs_modulus_gpa": 85.911, "mean_coordination": 4.565, "mean_bond_length_angstrom": 2.0, "formation_energy_ev_per_atom": -1.702, "static_dielectric_constant": 15.281, "refractive_index": 2.097, "bulk_modulus_gpa": 103.535, "shear_modulus_gpa": 31.545, "electronic_dielectric_constant": 4.169, "hse06_gap_between_levels_at_gamma_ev": 2.571, "failures": [], "structure_from_the_learned_potential": {"cubic_cell_side_angstrom": 10.776, "positions_angstrom": {"Ga": [[2.722, 8.059, 5.895], [6.819, 0.528, 0.788], [3.805, 9.449, 8.595], [6.041, 0.42, 7.175], [2.616, 6.351, 1.096], [4.279, 4.141, 7.807], [2.258, 0.583, 10.575], [7.74, 4.897, 7.364], [4.379, 9.062, 0.902], [5.448, 6.965, 7.276], [4.09, 0.976, 2.309]], "In": [[8.94, 0.633, 6.808], [0.595, 9.285, 1.576], [3.461, 1.041, 5.588], [6.884, 3.652, 2.511], [8.658, 9.766, 2.962], [10.06, 2.086, 1.285], [8.858, 8.07, 7.495]], "O": [[3.308, 1.98, 3.59], [3.189, 9.656, 10.362], [8.612, 0.373, 1.298], [5.118, 8.178, 8.638], [1.306, 4.534, 5.289], [7.305, 9.842, 6.964], [6.433, 1.745, 10.271], [6.956, 5.82, 3.135], [1.593, 0.798, 8.906], [8.82, 7.891, 5.244], [4.367, 0.217, 7.818], [9.434, 8.229, 1.827], [8.378, 3.451, 1.11], [9.884, 5.943, 10.76], [4.779, 4.369, 4.42], [0.876, 3.924, 8.199], [6.591, 9.577, 3.588], [7.385, 2.89, 4.32], [7.257, 1.771, 7.369], [8.496, 4.178, 8.887], [2.037, 6.135, 10.169], [10.133, 2.228, 6.161], [5.681, 7.605, 5.552], [0.517, 3.152, 10.759], [3.855, 3.842, 9.513], [10.464, 2.551, 3.311], [10.238, 9.711, 6.984], [5.176, 4.187, 1.446], [0.055, 9.964, 3.55], [10.351, 5.708, 3.497], [3.572, 1.55, 0.638], [3.357, 6.861, 4.542], [6.073, 9.616, 0.441], [8.678, 0.321, 4.627], [3.499, 9.625, 5.342], [4.258, 7.241, 1.268], [9.434, 1.131, 9.006], [5.517, 1.118, 5.462], [2.3, 4.929, 2.315], [10.467, 6.697, 7.949], [8.396, 8.892, 9.383], [1.472, 0.889, 5.916], [2.328, 8.665, 7.716], [8.909, 4.997, 5.902], [3.384, 3.069, 6.572], [7.245, 6.651, 7.721], [1.396, 7.436, 1.996], [6.045, 4.2, 7.153], [0.805, 0.464, 0.959], [5.968, 1.34, 2.291], [0.229, 8.814, 10.264], [7.13, 6.607, 0.058], [3.922, 5.899, 7.186], [0.991, 7.486, 5.492], [3.811, 9.925, 2.42]], "Zn": [[0.802, 4.1, 3.386], [3.762, 3.774, 2.851], [6.873, 0.891, 4.061], [0.251, 2.236, 9.029], [8.147, 4.962, 10.717], [10.346, 6.332, 1.75], [7.128, 8.87, 5.314], [9.164, 3.255, 4.912], [1.528, 6.632, 3.783], [1.171, 7.54, 9.096], [6.612, 8.242, 9.853], [9.086, 7.721, 10.733], [4.724, 9.126, 3.998], [10.362, 5.043, 9.109], [9.868, 10.24, 9.734], [0.1, 5.748, 6.269], [5.867, 6.142, 1.385], [2.002, 4.176, 9.909], [1.245, 2.911, 6.527], [5.855, 3.124, 5.556], [0.06, 0.981, 4.472], [4.919, 2.843, 10.708], [3.205, 4.94, 5.487], [5.37, 6.199, 4.284], [10.528, 8.907, 5.142], [8.571, 6.195, 4.248], [7.837, 2.328, 9.142], [1.241, 10.412, 7.42]]}}, "structure_relaxed_by_dft": {"cubic_cell_side_angstrom": 10.697, "positions_angstrom": {"Ga": [[2.834, 7.752, 6.034], [6.783, 0.482, 0.752], [3.775, 9.325, 8.544], [5.959, 0.516, 7.21], [2.616, 6.285, 1.065], [4.07, 4.261, 7.74], [2.23, 0.599, 10.467], [7.749, 4.96, 7.337], [4.329, 8.978, 0.916], [5.478, 6.74, 7.212], [4.057, 0.931, 2.291]], "In": [[8.835, 0.693, 6.746], [0.613, 9.245, 1.581], [3.438, 0.871, 5.53], [6.806, 3.592, 2.552], [8.568, 9.562, 3.052], [9.969, 2.075, 1.259], [8.872, 8.107, 7.461]], "O": [[3.267, 1.921, 3.584], [3.135, 9.581, 10.304], [8.604, 0.27, 1.185], [5.031, 7.989, 8.545], [1.345, 4.436, 5.207], [7.247, 9.884, 6.977], [6.341, 1.633, 10.098], [6.987, 5.755, 3.045], [1.593, 0.901, 8.8], [8.761, 7.969, 5.088], [4.294, 0.228, 7.838], [9.366, 8.141, 1.829], [8.244, 3.332, 1.084], [9.81, 5.902, 0.018], [4.833, 4.269, 4.325], [0.927, 3.955, 8.067], [6.466, 9.463, 3.587], [7.317, 2.865, 4.363], [7.1, 1.986, 7.255], [8.459, 4.168, 8.833], [2.012, 6.092, 10.065], [10.06, 2.251, 6.149], [5.761, 7.405, 5.524], [0.415, 3.186, 10.611], [3.836, 3.925, 9.471], [10.358, 2.531, 3.28], [10.167, 9.685, 6.871], [5.16, 4.134, 1.396], [0.093, 9.867, 3.537], [10.308, 5.656, 3.495], [3.535, 1.578, 0.634], [3.468, 6.876, 4.32], [6.012, 9.51, 0.422], [8.61, 0.35, 4.564], [3.551, 9.393, 5.466], [4.251, 7.16, 1.252], [9.306, 1.141, 8.899], [5.455, 1.086, 5.449], [2.288, 4.839, 2.249], [10.392, 6.668, 7.913], [8.307, 8.89, 9.341], [1.46, 0.859, 5.864], [2.252, 8.59, 7.738], [8.874, 5.009, 5.855], [3.466, 3.05, 6.498], [7.322, 6.722, 7.727], [1.416, 7.392, 1.969], [5.88, 4.628, 7.122], [0.795, 0.52, 0.962], [5.941, 1.319, 2.254], [0.189, 8.835, 10.225], [7.088, 6.546, 0.007], [3.651, 6.036, 6.967], [1.081, 7.318, 5.497], [3.707, 9.815, 2.434]], "Zn": [[0.803, 4.052, 3.326], [3.744, 3.677, 2.771], [6.778, 0.852, 4.043], [0.183, 2.266, 8.857], [8.095, 4.904, 10.682], [10.304, 6.306, 1.759], [6.985, 8.858, 5.367], [9.117, 3.274, 4.857], [1.574, 6.604, 3.742], [1.124, 7.541, 9.087], [6.546, 8.162, 9.706], [8.984, 7.665, 10.654], [4.553, 8.788, 3.947], [10.337, 5.02, 9.088], [9.597, 10.271, 9.945], [0.167, 5.631, 6.285], [5.845, 6.072, 1.334], [1.969, 4.115, 9.886], [1.299, 2.835, 6.449], [5.824, 3.105, 5.672], [0.042, 0.956, 4.426], [4.905, 2.815, 10.58], [3.225, 4.817, 5.28], [5.412, 6.108, 4.173], [10.599, 8.79, 5.125], [8.539, 6.218, 4.213], [7.761, 2.366, 9.085], [1.22, 10.319, 7.423]]}}, "run_times": ["r²SCAN response to a field in our DFT code, 4 runs (101 atoms): 27 to 34 s each on one H100."]}